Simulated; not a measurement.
{"formula": "Rb3Nb2AsSe11", "space_group": "Cc", "property": "refractive index and optical absorption", "method": {"name": "r²SCAN+rVV10 by independent particles, moved to HSE06's gap, without excitons, local fields, phonons or spin–orbit coupling", "program": "dft", "known_error": "In our tests on 54 crystals with direct gaps over 1.2 eV, it missed the refractive index measured below the gap by 3% on average, while Abbe numbers were about a quarter too high, and absorption near the edge was often only half the measured."}, "notes": ["The onsets share the error of HSE06's gap. In our tests on 150 semiconductors to which it gave 1 to 4 eV, HSE06 missed the measured gap by 0.3 eV on average, and was up to about 1 eV too narrow in ionic ones.", "Coordinates of k are in the reciprocal axes of the conventional cell.", "The remaining notes are on the crystal's structure and ground state.", "The gap in r²SCAN+rVV10 is typically 20 to 30% too narrow, by our tests."], "caution": "Some of these results are doubtful; see the notes after them.", "structure": {"cell": {"a": 15.099, "b": 13.216, "c": 10.045, "beta": 99.97}, "sites": [["Rb", "4a", 0, 0.0676, 0], ["Rb", "4a", 0.1114, 0.4211, 0.7562], ["Rb", "4a", 0.2482, 0.0783, 0.6703], ["Nb", "4a", 0.1993, 0.2283, 0.2735], ["Nb", "4a", 0.3822, 0.2957, 0.0871], ["As", "4a", 0.4641, 0.1577, 0.8219], ["Se", "4a", 0.0334, 0.168, 0.6738], ["Se", "4a", 0.0882, 0.3101, 0.0775], ["Se", "4a", 0.1176, 0.343, 0.4311], ["Se", "4a", 0.1298, 0.0792, 0.3315], ["Se", "4a", 0.2028, 0.2056, 0.0145], ["Se", "4a", 0.296, 0.4635, 0.0263], ["Se", "4a", 0.3052, 0.4059, 0.2493], ["Se", "4a", 0.3307, 0.2514, 0.4792], ["Se", "4a", 0.3679, 0.1613, 0.2927], ["Se", "4a", 0.3948, 0.3198, 0.8294], ["Se", "4a", 0.3943, 0.1, 0.0102]], "relaxed_in": "r²SCAN+rVV10", "starting_structure": "a measured one from the Crystallography Open Database"}, "values": {"refractive_index_at_long_wavelengths": 2.71, "electronic_permittivity": 7.36, "refractive_index_at_589_nm": 3.24, "refractive_index_at_589_nm_by_polarisation": {"along b": 2.99, "at 39° from c": 3.17, "at 29° from a": 3.63}, "birefringence_at_long_wavelengths": 0.387, "birefringence_at_589_nm": 0.64, "abbe_number": null, "onset_of_direct_absorption_at_1_per_μm_eV": 2.02, "onset_above_band_gap_eV": 0.07, "onset_of_direct_absorption_at_10_per_μm_eV": 2.07, "direct_absorption_at_589_nm_per_μm": 11, "efficiency_of_an_ideal_solar_cell_0.5_μm_thick_by_direct_absorption_percent": 21.3}, "ground_state": {"method": "r²SCAN+rVV10", "program": "dft", "energy_above_hull_meV_per_atom": 0, "magnetic_order": "none"}, "notes_on_the_results": {"notes": ["Every transition is moved up by 0.52 eV, which makes the least direct gap 2.02 eV, as in HSE06. The band gap in HSE06 is 1.95 eV, and without phonons nothing is absorbed between the two.", "The transition across r²SCAN+rVV10's least direct gap, at a point near k = (0.67, 0, 0.42), is weak: its Kane energy 2|p|²/m is 0.24 eV, as a mean over polarisations. That is summed over the 2 transitions within about 0.03 eV of the lowest. The first transition at that point whose mean Kane energy is 1 eV or more lies 1.16 eV higher. But absorption is strong just above that gap, so the transition across the least direct gap doesn't describe the edge.", "Some polarisation reaches 1 per μm at 2.02 eV, and at 2.11 eV all of them do, a spread of 0.08 eV. The first polarisation lies at 26° from c and the last along b, 90° apart.", "Up to 9 eV, the mean ε₂, smoothed by 0.1 eV, has peaks of 7.9 at 3.8 eV and 8.1 at 4.8 eV.", "Light of 589 nm lies above the direct gap, so the index there is the real part of a complex one, which we haven't tested and which can change fast with the wavelength. The mean index rises by 0.2582 from 656 to 486 nm, for an Abbe number of 8.6, which doesn't count, since the crystal absorbs at or near those wavelengths.", "Sunlight (AM1.5G) offers 15.7 mA/cm² above the band gap of 1.95 eV, of which a film 500 nm thick on a mirror, with no reflection at its front, absorbs 14.0 by direct transitions. With only the radiative loss of a perfect absorber with that gap, a film's efficiency would be 21.3%."]}, "run_times": {"this_property": ["HSE06 single point with band energies (34 atoms, 8 k-points, bands at 5 k-points): 1.8 min on 32 vCPUs (AMD EPYC).", "r²SCAN+rVV10 single point with independent-particle optics, 2 runs (34 atoms, 18 k-points): 2.1 min (1 k-point for the optics, 83 empty bands) and 26 min (193 empty bands, k·p interpolation between the k-points) on 16 vCPUs (Intel Xeon).", "Together these used 8.5 vCPU-hours."]}}